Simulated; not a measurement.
{"formula": "BaMg2ZnSi", "space_group": "I4mm", "property": "plasma frequency and Fermi velocity", "method": {"name": "r²SCAN", "program": "The DFT code and BoltzTraP2 26.3.1", "known_error": "In our tests on 28 metals, its plasma frequencies missed the measured ones by 13% in the median and were mostly too high, most of all in the magnets Fe and FeSn, at 1.7 and 2.6 times the measured."}, "notes": ["BoltzTraP2 interpolated the bands from 153 irreducible k-points. The sums over the Fermi surface are at 300 K, without spin–orbit coupling. The plasma frequency is Drude's, unscreened. All electrons are taken to have one mean free path λ, which isn't calculated. Correlations that make electrons heavier are left out."], "structure": {"cell": {"a": 4.591, "c": 11.789}, "sites": [["Ba", "2a", 0, 0, 0], ["Mg", "4b", 0, 0.5, 0.2415], ["Zn", "2a", 0, 0, 0.3911], ["Si", "2a", 0, 0, 0.6061]], "relaxed_in": "r²SCAN", "starting_structure": "a calculated one from the Open Quantum Materials Database"}, "values": {"plasma_frequency_eV": 3.74, "rms_fermi_velocity_1e5_m_per_s": 6.0, "resistivity_times_mean_free_path_1e-16_ohm_m2": 21.8, "lowest_plasma_frequency_eV": 3.37, "highest_plasma_frequency_eV": 3.91, "resistivity_times_mean_free_path_along_best_axis_1e-16_ohm_m2": 19.7, "resistivity_times_mean_free_path_along_worst_axis_1e-16_ohm_m2": 27.4}, "ground_state": {"method": "r²SCAN", "program": "dft", "energy_above_hull_meV_per_atom": 32, "magnetic_order": "none"}, "notes_on_the_results": {"notes": ["The plasma frequency is 3.91 eV in the ab plane and 3.37 along c, with a root mean square of 3.74. On their own k-mesh, these sums have 0.37 states per eV and atom at the Fermi level.", "The resistivity times λ is 19.7 × 10⁻¹⁶ Ω m² in the ab plane and 27.4 along c, with a harmonic mean of 21.8."]}, "run_times": {"this_property": ["r²SCAN single point with band energies, 3 runs (5 atoms, 400 k-points): from 11 s (bands at 65 k-points) to 30 s (bands at 320 k-points) on 4 vCPUs (AMD EPYC), summing to 65 s.", "BoltzTraP2, band interpolation and Boltzmann transport, 2 runs (5 atoms, 3 bands): 7 s (65 irreducible k-points) and 7 s (153 irreducible k-points) on 4 vCPUs (AMD EPYC).", "Together these used 5.3 vCPU-minutes."]}}